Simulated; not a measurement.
{"formula": "BeSnAsP", "space_group": "I2_12_12_1", "property": "point defect", "of": {"defect": "C on P's site"}, "method": {"name": "HSE06 supercell at one k-point, with the atoms held where r²SCAN left them after a search in PBEsol, and corrected for its size", "program": "VASP 6.6.1, with our DFT code for the band gap and the permittivities, and pydefect 0.10.1 for the correction"}, "notes": ["Charges from +1 to −1 were calculated, in a supercell of 48 atoms whose images lie 10.3 Å apart. There, at one mean-value k-point, away from Γ, VASP relaxed ten defect structures with PBEsol, and then, with r²SCAN, the best at each charge that the defect held. A relaxation stops, often at its first step in the second functional, once it is predicted to gain under 4 meV more in the first or 8 meV in the second, and that gain is counted. One that runs out of steps may have up to 50 meV left. The size correction (after Kumagai and Oba) uses a static permittivity of 12.4 to 12.6 by axis.", "Only the nearest neighbours are listed, so longer bonds may be left out.", "A shallow level's depth isn't the hybrid's own, since the model takes its mass and permittivity from the study in r²SCAN."], "caution": "Some of these results are doubtful; see the notes after them.", "structure": {"cell": {"a": 5.509, "b": 5.508, "c": 11.087}, "sites": [["Be", "4c", 0, 0.25, 0.1321], ["Sn", "4c", 0, 0.25, 0.6268], ["As", "4b", 0.25, 0.443, 0], ["P", "4a", 0.2026, 0, 0.25]], "relaxed_in": "r²SCAN", "starting_structure": "a calculated one from the Open Quantum Materials Database"}, "values": {"host_band_gap_eV": 1.38, "stable_charges": [0, -1], "transition_levels": [{"charges": "0/-1", "above_valence_band_eV": 0.03, "below_conduction_band_eV": 1.35, "kind": "shallow acceptor"}]}, "ground_state": {"method": "r²SCAN", "program": "our DFT code", "energy_above_hull_meV_per_atom": 8, "magnetic_order": "none"}, "notes_on_the_results": {"notes": ["VASP then ran HSE06 on two of the defect's structures and on the perfect cell, with the atoms held. Those are the states that were stable in r²SCAN or might become so, and the hybrid hasn't tested any other charge. The valence-band top is the perfect cell's highest level, moved by r²SCAN's step from its k-point to the true top, and the gap of 1.4 eV is HSE06's by our DFT code. These values leave out spin–orbit coupling, which narrows the ground state's gap by 0.04 eV.", "As the Fermi level rises through the gap, the defect's charge goes from 0 to −1. (0/−1) is shallow: no deeper state of its hole was found, and a hydrogen-like model with a calculated band mass of 0.3 free-electron masses binds it by roughly 0.026 eV. No positive state was found to be stable in the gap.", "Counting from the valence-band top, the study from r²SCAN's energies, in the same gap, has (0/−1) shallow, about 0.026 eV from the valence-band top by a hydrogen-like model.", "At a charge of −1, it has 2 Be at 1.83 Å and 2 Sn at 2.20 Å, where P had 2 Be at 2.20 Å and 2 Sn at 2.54 Å.", "In HSE06 some of the charge is in a band at a charge of 0, so that state is left out.", "These further numbers aren't settled. A state at a charge of 0 isn't counted, since some of the charge is in a band. If it is counted, then by HSE06's own states, at 0 and −1, (0/−1) lies 0.04 eV above the valence-band top. The energy of so spread a hole depends on the cell. At its one k-point, the perfect crystal's highest filled level lies 0.30 eV below the valence-band top, and the hole gains up to 0.13 eV by exchange with itself.", "The remaining notes are on the crystal's structure and ground state.", "At its size, the gap in r²SCAN is typically 20 to 40% too narrow, by our tests, and can be under half the real one."], "on_the_method": {"known_error": "Only two deep acceptors' levels were checked, which were 0.06 and 0.13 eV deeper than measured."}}, "run_times": {"this_property": ["Our DFT code, r²SCAN single point (8 atoms, 48 k-points): 8 s on 4 vCPUs (AMD EPYC).", "Our DFT code, HSE06 single point with band energies (8 atoms, 5×5×5 k-mesh, bands at 4 k-points): 99 s on 16 vCPUs (AMD EPYC).", "Our DFT code, r²SCAN single point with band energies (8 atoms, 128 k-points, bands at 4 k-points): 10 s on 4 vCPUs (AMD EPYC).", "Our DFT code, r²SCAN DFPT Γ-point phonons, permittivity and Born charges with their ground state (8 atoms, 128 k-points, 432-point k-mesh for the density and further k-points of its own for the field's response): 3.2 min on 16 vCPUs (AMD EPYC).", "pydefect, finite-size charge corrections, 10 runs: 2 to 3 s each on 4 vCPUs, summing to 22 s.", "Its runs, timed or not, include those on the perfect crystal, and the semilocal search for the defect's structures."]}}